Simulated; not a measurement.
{"formula": "Ba4TaP4", "space_group": "P4_2/nmc", "property": "plasma frequency and Fermi velocity", "method": {"name": "r²SCAN+rVV10", "program": "The DFT code and BoltzTraP2 26.3.1", "known_error": "In our tests on 28 metals, its plasma frequencies missed the measured ones by 13% in the median and were mostly too high, most of all in the magnets Fe and FeSn, at 1.7 and 2.6 times the measured."}, "notes": ["BoltzTraP2 interpolated the bands from 1694 irreducible k-points. The sums over the Fermi surface are at 300 K, without spin–orbit coupling. The plasma frequency is Drude's, unscreened. All electrons are taken to have one mean free path λ, which isn't calculated. Correlations that make electrons heavier are left out.", "These are the figures of the magnetic order that is given, and can change much with that order.", "The remaining notes are on the crystal's structure and ground state.", "r²SCAN+rVV10 can give a metal moments that are too large, or that the real one lacks, and can choose the wrong order."], "caution": "Some of these results are doubtful; see the notes after them.", "structure": {"origin_choice": 2, "cell": {"a": 9.214, "c": 6.798}, "sites": [["Ba", "8g", 0.25, 0.0307, 0.5772], ["Ta", "2a", 0.75, 0.25, 0.75], ["P", "8g", 0.25, 0.5338, 0.0535]], "relaxed_in": "r²SCAN+rVV10", "starting_structure": "a calculated one from the Alexandria database"}, "values": {"plasma_frequency_eV": 0.62, "rms_fermi_velocity_1e5_m_per_s": 1.52, "resistivity_times_mean_free_path_1e-16_ohm_m2": 210, "lowest_plasma_frequency_eV": 0.61, "highest_plasma_frequency_eV": 0.65, "resistivity_times_mean_free_path_along_best_axis_1e-16_ohm_m2": 200, "resistivity_times_mean_free_path_along_worst_axis_1e-16_ohm_m2": 215, "spin_polarisation_of_current_percent": 66}, "ground_state": {"method": "r²SCAN+rVV10", "program": "dft", "energy_above_hull_meV_per_atom": 70, "magnetic_order": "ferromagnetic"}, "notes_on_the_results": {"notes": ["The plasma frequency is 0.61 eV in the ab plane and 0.65 along c, with a root mean square of 0.62.", "The resistivity times λ is 215 × 10⁻¹⁶ Ω m² in the ab plane and 200 along c, with a harmonic mean of 210.", "The mean plasma frequency is 0.57 eV for the majority spin and 0.26 eV for the minority spin, which add in squares. In these sums the two spins have 0.17 and 0.04 states per eV and atom, with root-mean-square velocities of 1.52 and 1.50 × 10⁵ m/s. With one relaxation time, the current's spin polarisation is 66%, in favour of the majority spin.", "In this method it has few carriers, whose number rests on a slight overlap of the bands, so these figures are only rough."]}, "run_times": {"this_property": ["r²SCAN+rVV10 single point with band energies, 13 runs (18 atoms, 160 k-points, spin-polarised): from 28 s (bands at 24 k-points) to 3.8 min (bands at 565 k-points) on 16 vCPUs, summing to 21 min.", "BoltzTraP2, band interpolation and Boltzmann transport, 6 runs (18 atoms): from 2 s (8 bands, 24 irreducible k-points) to 23 s (10 bands, 1,694 irreducible k-points) on 4 vCPUs (Intel Xeon), summing to 40 s.", "Together these used 5.5 vCPU-hours."]}}